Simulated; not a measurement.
{"formula": "Mg4CdTe5", "space_group": "P3m1", "property": "Seebeck coefficient against doping and temperature", "of": {"carriers": "electrons"}, "method": {"name": "Boltzmann equation at a constant relaxation time, on HSE06's bands with spin–orbit coupling, as our own script fitted them to its levels and r²SCAN's", "program": "The DFT code and BoltzTraP2 26.3.1", "known_error": "In our only tests with gaps over 1 eV in r²SCAN, on three oxides and TiCoSb, whose gaps reach 2.2 eV, it fell short of all 14 measured coefficients, typically by a third. Our checks add no k-points between the lines that a note describes, so a value can occasionally be off by several times what they show, above all where many bands cross near an edge, as in a supercell."}, "notes": ["Each mass is that of one parabolic band with as many electrons and the same conductivity or Seebeck coefficient.", "While one sign of carrier conducts, the coefficient depends on how the relaxation time changes with energy, and not on its length. The second set of values has scattering in proportion to the density of states, which in doped crystals missed measurements by more, nearly always falling short, and sometimes had the wrong sign.", "Doping only moves the Fermi level in the static crystal's bands, which is crude at 10²¹ per cm³. Phonon drag and polarons are left out, and whether the crystal can be so doped or so heated isn't calculated.", "The remaining notes are on the crystal's structure and ground state.", "The gap in r²SCAN+rVV10 is typically 20 to 30% too narrow, by our tests.", "With spin–orbit coupling a gap in r²SCAN+rVV10 is usually too narrow, so it needn't be nearer the real one than the gap without."], "caution": "Some of these results are doubtful; see the notes after them.", "structure": {"cell": {"a": 4.57, "c": 37.234}, "sites": [["Mg", "1a", 0, 0, 0], ["Mg", "1a", 0, 0, 0.199], ["Mg", "1a", 0, 0, 0.3981], ["Mg", "1a", 0, 0, 0.5997], ["Mg", "1a", 0, 0, 0.8012], ["Mg", "1b", "1/3", "2/3", 0.0995], ["Mg", "1b", "1/3", "2/3", 0.2986], ["Mg", "1b", "1/3", "2/3", 0.9005], ["Cd", "1b", "1/3", "2/3", 0.498], ["Cd", "1b", "1/3", "2/3", 0.6995], ["Te", "1a", 0, 0, 0.124], ["Te", "1a", 0, 0, 0.323], ["Te", "1a", 0, 0, 0.5247], ["Te", "1a", 0, 0, 0.7261], ["Te", "1a", 0, 0, 0.925], ["Te", "1b", "1/3", "2/3", 0.0245], ["Te", "1b", "1/3", "2/3", 0.2235], ["Te", "1b", "1/3", "2/3", 0.4221], ["Te", "1b", "1/3", "2/3", 0.6236], ["Te", "1b", "1/3", "2/3", 0.8254]], "relaxed_in": "r²SCAN+rVV10", "starting_structure": "a calculated one from the Alexandria database"}, "values": {"net_doping_per_cm3": [1e+18, 1e+19, 1e+20, 1e+21], "seebeck_coefficient_microvolt_per_K": {"300 K": [-295, -108, -21, null], "600 K": [-360, -165, -44, null], "900 K": [-400, -204, -75, null]}, "seebeck_coefficient_with_scattering_by_density_of_states_microvolt_per_K": {"300 K": [-275, -99, 15, null], "600 K": [-345, -153, 9, null], "900 K": [-380, -184, -1, null]}, "seebeck_coefficient_by_axis_microvolt_per_K": {"a": {"300 K": [-299, -110, -19, null], "600 K": [-362, -167, -43, null], "900 K": [-401, -205, -74, null]}, "c": {"300 K": [-219, -33, null, null], "600 K": [-279, -85, null, null], "900 K": [-328, null, null, null]}}, "conductivity_over_relaxation_time_1e18_per_ohm_m_s": {"300 K": [0.12, 1.1, 7.7, null], "600 K": [0.11, 1.1, 7.6, null], "900 K": [0.1, 0.99, 7.5, null]}, "conductivity_over_relaxation_time_by_axis_1e18_per_ohm_m_s": {"a": {"300 K": [0.17, 1.6, 11, null], "600 K": [0.16, 1.5, 11, null], "900 K": [0.15, 1.5, 11, null]}, "c": {"300 K": [0.018, 0.083, null, null], "600 K": [0.0093, 0.059, null, null], "900 K": [0.0061, 0.046, null, null]}}, "fermi_level_above_the_conduction_band_bottom_eV": {"300 K": [-0.03, 0.06, 0.45, null], "600 K": [-0.1, 0.04, 0.43, null], "900 K": [-0.2, 0.01, 0.4, null]}, "conductivity_mass_in_electron_masses": {"300 K": [0.24, 0.25, 0.37, null], "600 K": [0.26, 0.27, 0.37, null], "900 K": [0.28, 0.28, 0.38, null]}, "seebeck_mass_in_electron_masses": {"300 K": [0.21, 0.18, 0.15, null], "600 K": [0.18, 0.16, 0.16, null], "900 K": [0.16, 0.15, 0.19, null]}, "highest_power_factor_over_relaxation_time_1e10_W_per_m_K2_s": {"300 K": 1.5, "600 K": 2.9, "900 K": 6.6}, "doping_at_that_power_factor_per_cm3": {"300 K": 5e+18, "600 K": 1e+19, "900 K": 2e+20}, "seebeck_coefficient_at_that_power_factor_microvolt_per_K": {"300 K": -164, "600 K": -168, "900 K": -80}, "with_a_coefficient_of_at_least_100_microvolt_per_K": {"highest_power_factor_over_relaxation_time_1e10_W_per_m_K2_s": {"900 K": 4.3}, "doping_at_that_power_factor_per_cm3": {"900 K": 2e+19}, "seebeck_coefficient_at_that_power_factor_microvolt_per_K": {"900 K": -167}}, "gap_of_these_bands_eV": 2.21}, "ground_state": {"method": "r²SCAN+rVV10", "program": "dft", "energy_above_hull_meV_per_atom": 1, "magnetic_order": "none"}, "notes_on_the_results": {"notes": ["The bands are r²SCAN's, corrected by a fit to HSE06's own levels at 26 k-points. Near the edges the fit misses a point that is left out of it by about 1 meV, on average.", "The bands have a gap of 2.21 eV, against a gap of 1.91 eV in r²SCAN with spin–orbit coupling.", "The sums count the calculated bands' states within 1.2 eV of the band edges, with BoltzTraP2's limit on the Fermi function's argument (fd._FD_XMAX) set to 60. For the second set, our script finds the mean squared velocity at each energy in bins of 0.005 meV, on up to eight randomly shifted k-meshes.", "BoltzTraP2 interpolated the bands from 127 k-points that symmetry leaves distinct, and misses further points near the edges by about 1 meV. The crystal's lattice planes lie up to 37.2 Å apart, so each k-point near a band edge was put on a line of 16 across the zone, at right angles to those planes. As a check, the sums were repeated with lines of half as many, and with a Fourier series that is smoother from one line to the next, each time with other random shifts. That changes the given tables of Seebeck coefficients and conductivities by 4% or less, with a coefficient's size taken as at least 86 μV/K and at most 500. Any that it changes by over 5%, or doesn't give, is null, as is an axis's coefficient wherever its conductivity is. So is any mass or power factor that rests on one, or itself changes by over 10%, or whose best doping isn't settled.", "A Seebeck coefficient is also null where the Fermi level would lie over 0.5 eV beyond the gap, which wasn't calculated.", "The values without an axis are for grains of all orientations side by side. It can conduct under 5% as well along c as it does at best, so the coefficient there is of little use.", "The highest power factor is sought among the dopings of 10¹⁷ to 10²¹ per cm³ that give the coefficient the carriers' own sign, and leave the Fermi level within 0.5 eV of the gap. At 900 K it is still rising at one of those limits. At 900 K its coefficient is under 100 μV/K in size, so the carriers' own conduction of heat would leave a poor thermoelectric.", "The remaining notes are on the crystal's structure and ground state.", "The ground state's band edges weren't searched for again with spin–orbit coupling, so its gap with that may be too wide."]}, "run_times": {"this_property": ["r²SCAN single point, 2 runs (20 atoms): 17 s (25 k-points) and 31 s (64 k-points) on 4 vCPUs (AMD EPYC).", "r²SCAN single point with band energies (20 atoms, 25 k-points, bands at 26 k-points): 19 s on 16 vCPUs (AMD EPYC).", "r²SCAN single point with band energies (20 atoms, 25 k-points, bands at 6 k-points): 27 s on 4 vCPUs (AMD EPYC).", "r²SCAN+SOC single point with band energies, 5 runs (20 atoms, 25 k-points): from 27 s (bands at 10 k-points) to 58 s (bands at 31 k-points) on 16 vCPUs (AMD EPYC), summing to 3.2 min.", "Gaussian-process model of a hybrid's correction to the bands, 3 runs: 1 s each on 4 vCPUs (AMD EPYC), summing to 3 s.", "HSE06+SOC single point with band energies, 4 runs (20 atoms, 16 k-points, light settings): from 14 min (bands at 4 k-points) to 20 min (bands at 6 k-points) on 16 vCPUs (AMD EPYC), summing to 68 min.", "r²SCAN+SOC single point with band energies, 2 runs (20 atoms, 25 k-points, bands at 53 k-points): 89 s to 2.9 min each on 16 vCPUs (Intel Xeon).", "BoltzTraP2, band interpolation and Boltzmann transport, 3 runs (20 atoms, 48 bands): from 38 s (67 irreducible k-points) to 2.9 min (127 irreducible k-points) on 4 vCPUs (AMD EPYC), summing to 5.1 min.", "Together these used 21 vCPU-hours."]}}